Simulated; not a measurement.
{"defect": "a dangling bond on Si, backed by three C", "passivant": "OH", "place": "0.7 Å into the 4H-SiC from interface 1, the Si face, (0001), of 4H-SiC under nitrided SiO₂", "stack": "nitrided SiO₂ on the polar faces of 4H-SiC", "series": ["one dangling bond's passivants (at H183, a dangling bond on Si, backed by three C) in a stack of nitrided SiO₂ on the polar faces of 4H-SiC, by the passivant"], "model": "The clean cell has 283 atoms and is 11.1 × 11.1 Å in the plane. It repeats 15 Å of 4H-SiC and 12 Å of amorphous SiO₂, with no vacuum. In the plane the 4H-SiC has r²SCAN's lattice constant (a = 3.078 Å). The film is one small, fully bonded network of about 2.3 g/cm³, which stands in for the glass. It has five N atoms near interface 1, but its band edges and permittivity are taken as the pure oxide's. Interface 1 has six Si–O and five Si–N bonds to the film, with one C adatom on three Si. Interface 2 has three C–Si and three C–O bonds to the film, with eight threefold N atoms in place of C. The cell is one of 48 networks that were annealed by switching bonds under a model of springs, with three H atoms on chosen sorts of site. The learned potential PET-MAD relaxed the lowest, and r²SCAN chose among eight for a low energy, a clean gap, a small field in the channel and a usual density. The cell was aged until 47 anneals and pushes with PET-MAD proposed nothing that r²SCAN put 0.01 eV lower. r²SCAN then relaxed its atoms and its period. A real interface has many local structures, and this is only one.", "method": "Plane-wave PAW DFT in our DFT code, with waves that fade out about a cutoff of 510 eV and end at 561, the one k-point (¼, ¼, ¼) and 0.01 eV of Gaussian smearing. The meta-GGA r²SCAN and the screened hybrid HSE06 each relaxed all the atoms, at a fixed lattice. The learned potential PET-MAD, which knows no charge, relaxed 12 starts of the bare defect and 50 with the passivant, and proposed their forms. Rough neutral single points, and then the relaxed states' orbitals, suggested which charges could be stable with the Fermi level between about -1.6 and 4.7 eV on HSE06's scale below. No charge past ±4 was tried, nor past ±2 in a cell that differs from the clean one only by an O atom or an added H. r²SCAN relaxed the likeliest forms, and any that were built by rule, with the charge +1, 0 or −1 when bare and +2, +1 or 0 with the passivant. In each charge that the passivated one held, it also relaxed any new form among the lowest two that another learned potential found from those forms and 32 or more distortions. For the passivated defect that search had two rounds, whose starts and forms are counted together, repeats included. The second had more and other distortions, and handed up to twice as many forms to r²SCAN. HSE06 relaxed the lowest of them, and further starts. Each charge's lowest state was then solved again with a free spin and a search for lower electronic states. A charge counts only if it stays at the defect, and its periodic images are removed by this study's own solution of Komsa and Pasquarello's model for layered dielectrics. The single points are only of the charges that HSE06 holds. So small a cell can't show a shallow level. A layer's band edges are calculated apart, in the same functional on a k-mesh, and lined up by the potential at its inner atoms. They are the bulk material's, and lack a thin layer's confinement, though a monolayer's are those of the lone sheet. A crystal's have r²SCAN's shift from spin–orbit coupling, which nothing else has, and a glass's lie in the tails of its bands. No energy has vibrations or temperature.", "known_errors": "Against 10 measured activation energies of H₂'s reaction with dangling bonds and of the H's loss, with zero-point terms, HSE06 was 0.35 eV off on average (16% of their size). That missed our marks, but beat predicting no change between like cases. The others' mean misses were: HISS 0.36 eV (17%), r²SCAN 0.39 eV (18%). At the Si and Ge of a channel, its barriers counted from H₂ in the gas were on average 0.33 eV too low (21%), and its energies to free an H atom 0.48 eV too high (18%). Some of the measured barriers count from H₂ dissolved in the oxide, which could move that first error by 0.1 eV (6%) either way. Those are all in Si, SiGe, SiC or SiO₂, and no other material's, passivant's or step's energy was checked. r²SCAN's anharmonic X–H stretches were on average 2.6% from 12 measured ones, some of them on free surfaces. That failed our check, as it did no better between like cases than predicting no change. Against 10 measured levels of dangling bonds at Si and SiC under SiO₂, HSE06 was 0.58 eV off on average (28% of the gap). That failed our check, as it did no better between like cases than predicting no change. On Si its +1/0 levels were on average 0.31 eV too low (28%), and its 0/−1 levels 0.13 eV too high (12%). On SiC those of a C adatom over a second-layer C, which may not be the measured centre, were 2.01 eV too high (62%). On the hollow site, which was tried afterwards, its +1/0 level was 0.43 eV too low (13%), and its 0/−1 level 0.92 eV too high (28%). Against 46 measured levels of main-group defects in bulk crystals, placed in the middle of such stacks' channels, HSE06 gave a value for 43, and was 0.13 eV off on average (7% of the gap). That missed our marks, but beat predicting no change between like cases. Against 24 measured levels of transition metals placed likewise, HSE06 was 0.18 eV off on average (13% of the gap). That passed our check. Against 9 measured levels in insulators, which are less surely assigned, HSE06 gave a value for 7, and was 0.54 eV off on average (8% of the insulator's calculated gap), mostly too low. That missed our marks, but beat predicting no change between like cases. Against 36 measured valence offsets at insulators, HSE06 was 0.73 eV off on average (36% of their size), mostly too low. That missed our marks, but beat predicting no change between like cases. HSE06's isotropic hyperfine couplings were a median of 22% from 9 measured ones. That missed our marks, but beat predicting no change between like cases. A 4×4 k-mesh moved r²SCAN's formation energies of seven defects by up to 0.03 eV (about 1%) in a stack on Si that is 12 Å wide, and a Si vacancy's by 0.18 eV (about 5%) in one of 11 Å. The search for forms had one round unless the method says two, and it can miss a lower one, above all in a glass. After one round, a harder search put some charge over 0.1 eV lower in r²SCAN in 18 of 70 random defects, by 0.55 eV on average (19% of those formation energies) and up to 1.3. After two, a third round did so in 8 of 50 others, by 0.47 eV on average (23% of those formation energies) and up to 1.0. A state with fewer than two unpaired electrons had our DFT code's light search for lower electronic states, and its standard one lowered none of 180 such states. In 139 defects, VASP's r²SCAN levels on the same structures differed by 0.02 eV on average (0.8% of the first layer's HSE06 gap). In 73 cases drawn at random, a wider search from another seed found a passivated form over 0.1 eV lower in r²SCAN for 21, by up to 3.44 eV (74% of its binding energy). In 69 cases, VASP's r²SCAN binding energy on the same structures differed by 0.03 eV on average (0.5%).", "notes": ["The stack was built round an H atom at this site, so a larger passivant may have less room than one that was there as the insulator grew.", "In each charge the search preferred forms in which the passivant stays as a cap on that atom. One with other bonds can be lower.", "With the passivant: Other charges were tried only in r²SCAN, which gave none that HSE06 took up. This cell can't show a shallow level.", "With the passivant: The defect may have further levels in its own layer's wider gap, since a charge whose orbital lies in the bands of 4H-SiC can't be kept on it here.", "With the passivant: In charge 0 it lies 0.5 Å into the amorphous SiO₂ from interface 1, the Si face, (0001), of 4H-SiC under nitrided SiO₂."], "conventions": "Edges, levels and orbitals count from each functional's own valence edge of 4H-SiC, where that layer comes nearest to the bare defect. A built-in field makes that edge vary with depth, which moves any energy that changes the charge. A binding energy is what it takes to remove the passivant, and a reaction energy is negative where passivation gives energy off. An energy at an edge or at mid-gap has the Fermi level there in 4H-SiC, and each defect in its lowest held charge. Atoms keep their numbers in the clean stack, added ones follow those, and z runs across the layers. Each near atom is at its periodic image nearest the defect, so a bond may cross the cell's edge. An IAO charge is an atom's charge in our DFT code's intrinsic atomic orbitals.", "band_edges_eV": {"HSE06": {"4H-SiC": {"valence": 0.0, "conduction": 3.13}, "amorphous SiO₂": {"valence": -2.55, "conduction": 4.92}}, "HISS": {"4H-SiC": {"valence": 0.0, "conduction": 3.67}, "amorphous SiO₂": {"valence": -2.93, "conduction": 5.61}}, "TASK": {"4H-SiC": {"valence": 0.0, "conduction": 2.96}, "amorphous SiO₂": {"valence": -2.38, "conduction": 6.11}}, "r²SCAN": {"4H-SiC": {"valence": 0.0, "conduction": 2.6}, "amorphous SiO₂": {"valence": -2.12, "conduction": 4.25}}, "G₀W₀ from HSE06, in the bulk crystal, on HSE06's scale, with no like correction to the defect's levels": {"known_error": "G₀W₀'s edges aren't shown to be better than the hybrids'. It has no vertex terms or vibrations, its gap of Si is 1.41 eV, or 26% over the 1.12 measured at room temperature, and a start from r²SCAN made seven crystals' gaps 6 to 15% narrower.", "4H-SiC": {"valence": -0.68, "conduction": 3.01}}}, "binding_energy_eV": {"against a free OH radical": {"with both in charge 0": {"HSE06": 5.33, "HISS": 5.44, "r²SCAN": 5.47}, "at the valence edge": {"HSE06": 3.79, "HISS": 3.62, "r²SCAN": 4.41}, "at mid-gap": {"HSE06": 5.33, "HISS": 5.44, "r²SCAN": 5.47}, "at the conduction edge": {"HSE06": 5.03, "HISS": 5.08, "r²SCAN": 5.31}}}, "reaction_energy_at_mid-gap_eV": {"exchanging atoms with O₂ molecules and H₂ molecules": {"HSE06": -4.94, "HISS": -5.21, "r²SCAN": -5.02}, "from H₂O, giving off 1/2 H₂": {"HSE06": -2.32, "HISS": -2.45, "r²SCAN": -2.54}}, "effect on the gap of 4H-SiC": {"bare, it has a deep level in the gap; with the passivant, it is neutral across the gap": ["HSE06", "HISS", "r²SCAN"]}, "lowest_held_charges_as_the_Fermi_level_rises_through_that_gap": {"bare": {"HSE06": ["+1", "0", "−1"], "HISS": ["+1", "0", "−1"], "TASK": ["+1", "0", "−1"], "r²SCAN": ["+1", "0", "−1"]}, "passivated": {"HSE06": ["0"], "HISS": ["0"], "r²SCAN": ["0"]}}, "charge_transition_levels_eV": {"bare": {"+1/0": {"HSE06": 1.54, "HISS": 1.82, "TASK": 1.16, "r²SCAN": 1.07}, "0/−1": {"HSE06": 2.83, "HISS": 3.31, "TASK": 2.61, "r²SCAN": 2.44}}, "passivated": "No deep level was found."}, "agreement_of_the_functionals": {"spread_of_the_binding_energy_at_mid-gap": "0.14 eV, or 3% of HSE06's binding energy", "all_give_the_reaction_with_the_elements_one_sign": true, "all_give_one_effect_on_the_gap": true}, "bare_at_mid-gap_in_HSE06": [{"charge": "0", "net_spin_moment_mu_B": 1, "atoms": [{"atom": "Si177", "bonds_angstrom": {"C163": 1.895, "C161": 1.901, "C164": 1.902}, "bond_angles_degrees": [109.5, 110.6, 111.8], "iao_charge": 0.75, "iao_charge_in_the_clean_stack": 0.9}], "largest_move_of_a_host_atom_angstrom": {"within 5 Å": 0.02, "beyond": 0.01}, "hirshfeld_spins": {"Si177": 0.59}, "hyperfine_couplings_MHz": [{"atom": "Si177", "isotope": "Si-29", "isotropic": -592.8, "principal_values": [-737.1, -521.0, -520.4]}, {"atom": "C161", "isotope": "C-13", "isotropic": 28.4, "principal_values": [23.0, 23.3, 39.0]}, {"atom": "Si146", "isotope": "Si-29", "isotropic": -29.5, "principal_values": [-34.9, -27.2, -26.3]}, {"atom": "Si149", "isotope": "Si-29", "isotropic": -29.6, "principal_values": [-34.9, -27.3, -26.6]}], "localised_orbitals": [{"eV": 0.98, "spin": "up", "filling": 1.0, "share_on_the_near_atoms": 0.86, "largest_shares": {"Si177": 0.51, "C161": 0.08}}, {"eV": 3.31, "spin": "down", "filling": 0.0, "share_on_the_near_atoms": 0.78, "largest_shares": {"Si177": 0.43}}], "included_correction_for_periodic_images_eV": 0.0}], "passivated_in_HSE06": [{"charge": "0", "net_spin_moment_mu_B": 0, "atoms": [{"atom": "O284", "bonds_angstrom": {"H285": 0.961, "Si177": 1.638}, "bond_angles_degrees": [117.4], "iao_charge": -0.83}, {"atom": "H285", "bonds_angstrom": {"O284": 0.961}, "iao_charge": 0.41}, {"atom": "Si177", "bonds_angstrom": {"O284": 1.638, "C161": 1.887, "C163": 1.889, "C164": 1.898}, "bond_angles_degrees": [105.9, 108.0, 109.5, 110.3, 111.6, 111.7], "iao_charge": 1.28, "iao_charge_in_the_clean_stack": 0.9}], "new_bonds_angstrom": {"Si177–O284": 1.64, "O284–H285": 0.96}, "largest_move_of_a_host_atom_angstrom": {"within 5 Å": 0.06, "beyond": 0.03}, "included_correction_for_periodic_images_eV": 0.0, "near_atoms_angstrom": {"O284": [0.26, -0.1, 0.4], "H285": [-0.56, 0.13, 0.84], "Si177": [0.3, -0.03, -1.24], "C161": [-1.42, -0.57, -1.81], "C164": [0.72, 1.71, -1.86], "C163": [1.61, -1.23, -1.89], "O255": [-2.87, 0.62, 0.34], "Si174": [-2.7, 0.69, -1.29], "N186": [3.16, -0.53, 0.47], "O241": [-1.84, -2.62, 0.49], "Si169": [-0.55, 2.96, -1.26], "N188": [-0.51, 3.21, 0.48], "O232": [1.62, -2.86, 0.33], "Si176": [1.29, -2.96, -1.27], "Si180": [2.42, 2.26, -1.26], "O226": [1.89, -1.56, 2.57], "O263": [-0.39, -0.61, 3.48], "Si179": [3.3, -0.71, -1.24], "Si146": [-1.4, -0.54, -3.72], "Si149": [0.74, 1.7, -3.75], "Si148": [1.61, -1.24, -3.76]}}], "hydrogen's_vibrations_in_r²SCAN": {"charge": "0", "stretches_with_only_that_bond's_atoms_moving_per_cm": [{"bond": "O284–H285", "length_angstrom": 0.964, "with_H": {"harmonic": 3780, "anharmonic_fundamental": 3606}, "with_D": {"harmonic": 2752, "anharmonic_fundamental": 2659}}]}, "charges_tried_and_not_held_with_the_passivant": {"r²SCAN": {"+2": "a hole lay in the stack's own filled states, wholly or in part", "+1": "a hole lay in the stack's own filled states, wholly or in part"}}, "run_times": ["r²SCAN relaxation in our DFT code, 5 runs (282 to 283 atoms): 42 to 131 s each on 16 vCPUs (AMD EPYC).", "search of the defect's forms with the learned potential PET-MAD, 3 runs (282 to 284 atoms): 247 to 655 s each on 16 vCPUs (AMD EPYC).", "r²SCAN single point with a search for lower states in our DFT code, 4 runs (282 to 283 atoms): 96 to 151 s each on 16 vCPUs (AMD EPYC).", "r²SCAN rough single points on the proposed forms in our DFT code, 6 runs (282 to 284 atoms): 16 to 134 s each on 16 vCPUs (AMD EPYC, AMD EPYC 9755, Intel Xeon, Intel Xeon 6975P-C).", "HSE06 relaxation in our DFT code (283 atoms): 272 s on 16 vCPUs (AMD EPYC).", "HSE06 single point with a search for lower states in our DFT code, 2 runs (283 to 284 atoms): 31 to 34 s each on one H100.", "HSE06 relaxation in our DFT code, 3 runs (282 atoms): 15 to 24 s each on one H200.", "HSE06 single point with a search for lower states in our DFT code, 3 runs (282 atoms): 29 to 41 s each on one H200.", "HISS single point with a search for lower states in our DFT code, 4 runs (282 to 283 atoms): 46 to 56 s each on one H200.", "TASK single point with a search for lower states in our DFT code, 4 runs (282 to 283 atoms): 86 to 167 s each on 16 vCPUs (AMD EPYC).", "r²SCAN relaxation in our DFT code, 6 runs (284 atoms): 9 to 25 s each on one H100.", "relaxations with a learned potential, and not DFT, 2 runs (284 atoms): 6 to 8 s each on one shared H100.", "r²SCAN single point with a search for lower states in our DFT code (284 atoms): 16 s on one H100.", "HSE06 relaxation in our DFT code (284 atoms): 16 s on one H100.", "HISS single point with a search for lower states in our DFT code (284 atoms): 54 s on one H100.", "r²SCAN displacements of hydrogen in our DFT code (284 atoms): 364 s on 16 vCPUs (AMD EPYC 9755)."]}